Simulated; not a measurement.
{"formula": "HfO2", "space_group": "P4_2/mnm", "property": "point defect", "of": {"defect": "Al on Hf's site"}, "method": {"name": "HSE06 supercell at one k-point, with the atoms held where r²SCAN left them after a search in PBEsol, and corrected for its size", "program": "VASP 6.6.1, with our DFT code for the band gap and the permittivities, and pydefect 0.10.1 for the correction", "known_error": "Only two deep acceptors' levels were checked, which were 0.06 and 0.13 eV deeper than measured; it binds localised holes less deeply than our study in r²SCAN, by up to 2 eV in the widest gaps."}, "notes": ["Charges from +3 to −1 were calculated, in a supercell of 72 atoms whose images lie 9.7 Å apart. There, at one mean-value k-point, away from Γ, VASP relaxed 15 defect structures with PBEsol, and then, with r²SCAN, the best at each charge that the defect held. A relaxation stops, often at its first step in the second functional, once it is predicted to gain under 4 meV more in the first or 8 meV in the second, and that gain is counted. One that runs out of steps may have up to 50 meV left. The size correction (after Kumagai and Oba) uses a static permittivity of 25 to 29 by axis.", "VASP then ran HSE06 on three of the defect's structures and on the perfect cell, with the atoms held. Those are the states that were stable in r²SCAN or might become so, and the hybrid hasn't tested any other charge. The valence-band top is the perfect cell's highest level, moved by r²SCAN's step from its k-point to the true top, and the gap of 5.6 eV is HSE06's by our DFT code. These values leave out spin–orbit coupling, which hardly changes the ground state's gap.", "This Al has no valence electron left to give once the defect's charge is −1, so at +1 the further holes are on the host's atoms. Only the nearest neighbours are listed, so longer bonds may be left out.", "The remaining notes are on the crystal's structure and ground state.", "The gap in r²SCAN is typically 20 to 30% too narrow, by our tests."], "caution": "Some of these results are doubtful; see the notes after them.", "values": {"host_band_gap_eV": 5.63, "stable_charges": null, "transition_levels": [{"charges": "+1/-1", "above_valence_band_eV": null, "below_conduction_band_eV": null}]}, "structure": {"cell": {"a": 4.838, "c": 3.22}, "sites": [["Hf", "2a", 0, 0, 0], ["O", "4f", 0.3051, 0.3051, 0]], "relaxed_in": "r²SCAN", "starting_structure": "a calculated one from the Materials Project"}, "ground_state": {"method": "r²SCAN", "program": "our DFT code", "energy_above_hull_meV_per_atom": 41, "magnetic_order": "none"}, "notes_on_the_results": {"notes": ["As the Fermi level rises through the gap, the defect's charge seems to go from +1 to −1. (+1/−1) isn't settled: at a charge of 0, the study in r²SCAN, with self-interaction taken out, traps its hole, and the hybrid binds it less than that study does, and by under 0.6 eV if at all, on a structure from that study. Whatever that state's energy, the charges +1 and −1 cross 0.61 eV above the valence-band top and 5.03 eV below the conduction-band bottom, so the acceptor level is at least that deep. The charge of +1 may not be stable at all, since the state at a charge of 0 may lie lower.", "Counting from the valence-band top, the study from r²SCAN's energies, in the same gap, has (0/−1) at 0.92 eV. That study's energy at a charge of 0 isn't plain r²SCAN's, whose self-interaction tends to spread a carrier. The trapped hole's energy is taken from its orbital, as calculated in the same structure without that carrier.", "At a charge of −1, it has 6 O at 2.00 to 2.03 Å, where Hf had 6 O at 2.09 Å. At a charge of +1, it has 6 O at 1.84 to 2.04 Å, where Hf had 6 O at 2.09 Å, and lies 0.3 Å off the site, and one O atom has moved 1.0 Å off its site, and two O have formed a bond of 1.53 Å.", "At a charge of +1, HSE06 leaves a force of 1.0 eV/Å, net of any in the perfect cell, on an atom, so that state might gain up to some tenths of an eV by relaxing. With self-interaction taken out, the study in r²SCAN traps a hole 0.92 eV from the valence-band top, at a charge of 0. Methods can differ by half an eV or more on such a carrier, even on one structure.", "These further numbers aren't settled. A state at a charge of 0 isn't counted, since a carrier is bound less than in r²SCAN with its self-interaction taken out. If it is counted, then by HSE06's own states, at +1, 0 and −1, the metastable (0/−1) lies 0.59 eV above the valence-band top.", "No starting structure put a second hole into the first one's distortion, so a state with two may lie lower than any here, which would deepen its level or add one.", "HSE06 often makes so wide a gap too narrow, by a few tenths of an eV or, in the widest, by over 2 eV, so levels may lie further from one edge or both than is given, and one just inside the true gap may be missed.", "The remaining notes are on the crystal's structure and ground state.", "The crystal lies 41 meV per atom above another structure of this formula, a measured one (COD 1528988) in space group P2_1/c."]}, "run_times": {"this_property": ["Our DFT code, r²SCAN single point (6 atoms, 175 k-points): 6 s on 4 vCPUs (Intel Xeon).", "Our DFT code, HSE06 single point with band energies (6 atoms, 64 k-points, bands at 1 k-point): 12 s on 16 vCPUs (Intel Xeon).", "Our DFT code, r²SCAN single point with band energies (6 atoms, 250 k-points, bands at 4 k-points): 4 s on 4 vCPUs (Intel Xeon).", "Our DFT code, r²SCAN DFPT Γ-point phonons, permittivity and Born charges with their ground state (6 atoms, 175 k-points, further k-points of its own for the field's response): 26 s on 4 vCPUs (Intel Xeon).", "pydefect, finite-size charge corrections, 22 runs: 2 to 3 s each on 4 vCPUs (AMD EPYC), summing to 49 s.", "Its runs, timed or not, include those on the perfect crystal, and the semilocal search for the defect's structures."]}}